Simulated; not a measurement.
{"formula": "La2CuPdO6", "space_group": "P2_1/c", "property": "relaxed structure and formation energy", "method": {"name": "r²SCAN+U (U = 3 eV on Cu)", "program": "dft", "known_error": "On oxides, oxysalts and halides of mono- and divalent Cu in our tests, each left out of the fit of its elements' energies, it missed measured formation enthalpies by 0.02 eV per atom on average. Its competing phases and elements may have used one too. Put on one zero, their energies agreed within 0.13 meV per atom in nine of ten, but about one magnetic run in fifty ended in another state."}, "notes": ["A learned potential took the relaxation's first steps, and DFT finished it. No distortion of lower symmetry was looked for, except any that an order of spins or orbitals brings, so the crystal may be unstable against one.", "The hull is built from a list of measured and predicted phases of these elements, in the same method. Most of those were relaxed by a learned potential and then loosely by DFT, which in a few left the potential's cell as it was.", "The energies of the metals with a U, and of O₂, F₂ and Cl₂, each have a shift that is fitted to measured formation enthalpies.", "A label such as O1 counts that element's sites, in the structure's order.", "Our list of phases has no other structure of this formula, so none was compared.", "Its gap is called direct or indirect in the zone of the magnetic cell, which is twice as large as the crystal's primitive cell and folds its bands.", "In our tests on ten oxides and oxychlorides of divalent Cu, the gap in r²SCAN with a U missed measured ones by 0.4 eV on average, and was from 1.0 too narrow to 0.4 too wide.", "r²SCAN+U can choose the wrong magnetic order, or give one to a crystal that really has none.", "Where Cu is beyond divalent, the gap and the moments can be false: r²SCAN with a U gave both to LaCuO₃, whose films are paramagnetic metals (Wang et al., arXiv:2504.07369, 2025)."], "caution": "Some of these results are doubtful; see the notes after them.", "structure": {"cell": {"a": 5.462, "b": 5.496, "c": 9.961, "beta": 123.91}, "sites": [["La", "4e", 0.2603, 0.0416, 0.7485], ["Cu", "2a", 0, 0, 0], ["Pd", "2d", 0.5, 0, 0.5], ["O", "4e", 0.1834, 0.0103, 0.2623], ["O", "4e", 0.2536, 0.7106, 0.0466], ["O", "4e", 0.3365, 0.2076, 0.0473]], "relaxed_in": "r²SCAN+U (U = 3 eV on Cu)", "before_relaxation": {"source": "a calculated one from the Alexandria database", "space_group": "P2_1/c", "cell": {"a": 5.601, "b": 5.788, "c": 9.639, "beta": 125.44}, "sites": [["La", "4e", 0.2625, 0.0571, 0.7495], ["Cu", "2a", 0, 0, 0], ["Pd", "2d", 0.5, 0, 0.5], ["O", "4e", 0.1555, 0.0259, 0.2467], ["O", "4e", 0.2507, 0.7044, 0.0473], ["O", "4e", 0.3448, 0.2059, 0.0473]]}}, "values": {"formation_energy_eV_per_atom": -2.31, "energy_above_hull_meV_per_atom": 0, "band_gap_eV": 1.15, "gap_is_direct": false, "least_direct_gap_eV": 1.2, "density_g_per_cm3": 7.28, "volume_Å3_per_atom": 12.41, "magnetic_order": "antiferromagnetic", "kind_of_order_is_decided_in_this_method": true, "net_moment_μB_per_formula_unit": 0.0, "dimensions_of_bonding": 3, "is_polar": false, "nearest_neighbours_Å": {"Cu–O": 1.98, "Pd–O": 2.01, "La–O": 2.38}, "neighbours": {"La": "10 O at 2.38 to 3.11 Å [2 more O at 3.46 to 3.50 Å]", "Cu": "6 O (2 at 1.98, 2 at 1.99 and 2 at 2.22 Å) [CuO₆ octahedron, uneven bonds, angles 87 to 93°]", "Pd": "6 O (2 at 2.01 and 4 at 2.02 Å) [PdO₆ octahedron]", "O1": "1 Pd at 2.01 Å, 1 Cu at 2.22 Å and 4 La (2 at 2.38 to 2.51 and 2 at 3.08 to 3.11 Å)", "O2": "1 Cu at 1.99 Å, 1 Pd at 2.02 Å (Cu–O–Pd 151°) and 3 La (1 at 2.43, 1 at 2.65 and 1 at 2.86 Å)", "O3": "1 Cu at 1.98 Å, 1 Pd at 2.02 Å (Cu–O–Pd 151°) and 3 La (1 at 2.42, 1 at 2.65 and 1 at 2.91 Å)"}, "shortest_distances_of_other_pairs_Å": {"La–Cu": 3.25, "La–Pd": 3.27, "La–La": 3.78, "Cu–Pd": 3.87}, "lowest_mixture_of_other_formulas": [{"formula": "LaCu2O4", "space_group": "C2/c", "share_of_atoms": 0.35, "formation_energy_eV_per_atom": -1.874, "structure_is_from": "the Materials Project"}, {"formula": "La2Pd2O7", "space_group": "Fd-3m", "share_of_atoms": 0.275, "formation_energy_eV_per_atom": -2.114, "structure_is_from": "Alexandria"}, {"formula": "La2Pd2O5", "space_group": "P4_2/m", "share_of_atoms": 0.225, "formation_energy_eV_per_atom": -2.483, "structure_is_from": "the Materials Project"}, {"formula": "La2O2(O2)", "space_group": "C2/m", "share_of_atoms": 0.15, "formation_energy_eV_per_atom": -3.24, "structure_is_by_analogy": true}], "energy_above_that_mixture_meV_per_atom": -28}, "notes_on_the_results": {"notes": ["The formation energy is relative to double hcp La, Cu's fitted energy, fcc Pd (ferromagnetic in r²SCAN, unlike the real metal; the moments lower it by about 10 meV per atom) and O₂'s fitted energy.", "Occupations of the d shells' natural orbitals, out of 1 for each spin, with U = 3 eV on Cu: Cu, majority 1.00 × 3, 0.98, 0.97 and minority 1.00 × 2, 0.99, 0.97, 0.36.", "The electrons with a U may settle in several states, and this is the lowest that a search found in this cell."]}, "run_times": {"relaxation_and_ground_state": ["The learned potential PET-MAD, first guess at the structure, which DFT may not use (20 atoms): 17 s on 4 vCPUs (Intel Xeon).", "r²SCAN+U single point, 3 runs (20 atoms): from 18 s (60 k-points, light settings) to 41 s (36 k-points, spin-polarised) on 4 vCPUs (AMD EPYC), summing to 97 s.", "r²SCAN+U single point, 16 runs (spin-polarised): from 11 s (20 atoms, 60 k-points, light settings) to 61 s (40 atoms, 80 k-points) on 16 vCPUs (AMD EPYC), summing to 7.7 min.", "r²SCAN+U search for the lowest filling of the orbitals, 2 runs (spin-polarised, light settings): 60 s (40 atoms, 9 k-points) and 5.9 min (20 atoms, 12 k-points) on 4 vCPUs (AMD EPYC).", "r²SCAN+U relaxation (20 atoms, 150 k-points, spin-polarised, 9 steps): 64 s on 16 vCPUs (AMD EPYC).", "r²SCAN+U single point with band energies, 3 runs (40 atoms, 80 k-points, spin-polarised): from 62 s (bands at 44 k-points) to 91 s (bands at 54 k-points) on 16 vCPUs (AMD EPYC), summing to 4.0 min.", "Together these used 4.0 vCPU-hours."]}}